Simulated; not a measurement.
{"formula": "LaYNi4Sn2", "space_group": "P-6m2", "property": "optical response and colour of a metal", "method": {"name": "r²SCAN", "program": "dft", "known_error": "In our tests on 21 metals, its reflectance near 633 nm missed the measured one by 4 percentage points in the median, but by 19 to 28 in copper, TiN and AuAl₂, and in an earlier test by 38 in VN."}, "notes": ["The spectrum is that of independent particles, without local fields or spin–orbit coupling. The free electrons' damping isn't calculated, but taken as 0.1 eV. The transitions between bands are smeared by 0.1 eV, and their lifetimes, which would smooth peaks and dips, are left out.", "A reflectance is a flat surface's at normal incidence, and the colour is that of its mirror reflection in daylight. They and ε are means over polarisations. The film is free-standing and has that mean ε, and the sunlight is AM1.5G. The sphere is far smaller than the wavelength, and a value for a range is a mean over photon energy.", "r²SCAN misplaces the f levels of La, so the transitions from or to them are unreliable.", "The lowest plasmon is taken as the first energy at which ε₁ rises through zero with an ε₂ under 2, or under 5 if that zero is sharp. The strongest peak of energy loss can lie far higher. Over 8 eV ε₁ often grazes zero, so the plasmon can be many eV wide, and another zero could have counted. Its energy hasn't been tested against measurement."], "values": {"unscreened_plasma_energy_of_free_electrons_eV": 4.69, "least_unscreened_plasma_energy_over_polarisations_eV": 3.73, "polarisation_of_plasmon_and_onset": "across c", "lowest_plasmon_eV": 13.15, "interband_onset_eV": null, "reflectance_percent": {"450 nm": 41, "550 nm": 47, "633 nm": 51, "650 nm": 51}, "permittivity_at_633_nm": {"ε1": -2.0, "ε2": 14}, "interband_ε2": {"0.5 eV": 44, "0.75 eV": 19, "1 eV": 14, "1.25 eV": 13, "1.5 eV": 14, "2 eV": 13, "3 eV": 7.8, "5 eV": 8.5}, "plasmonic_quality_−ε1/ε2_at_633_nm": 0.14, "colour_CIELAB": {"L*": 74, "a*": 1, "b*": 7, "C*": 7}, "sunlight_absorbed_by_an_opaque_piece_percent": 44, "daylight_through_a_10_nm_film_percent": 36, "width_of_hyperbolic_range_eV": 0.0, "absorption_of_a_small_sphere_in_water_um2_per_um3": {"400 to 700 nm": 23, "700 to 1350 nm": 8.5}, "mean_interband_ε2_from_800_to_2500_nm": 18}, "structure": {"cell": {"a": 4.349, "c": 9.207}, "sites": [["La", "1a", 0, 0, 0], ["Y", "1d", "1/3", "2/3", 0.5], ["Ni", "2g", 0, 0, 0.3237], ["Ni", "2h", "1/3", "2/3", 0.1996], ["Sn", "2i", "2/3", "1/3", 0.263]], "relaxed_in": "r²SCAN", "starting_structure": "a calculated one from the Open Quantum Materials Database"}, "ground_state": {"method": "r²SCAN", "program": "dft", "energy_above_hull_meV_per_atom": 71, "magnetic_order": "none"}, "notes_on_the_results": {"notes": ["The free electrons' plasma energy is 4.69 eV (5.1 across c and 3.7 along c). The plasmon is given for light polarised across c, where the crystal conducts best. That polarisation's ε₁ first rises through zero at 2.92 eV, but with an ε₂ of 7.6 that is too damped to count as a plasmon. The lowest zero that is sharp, or has little loss, is the plasmon at 13.15 eV.", "Up to 8 eV, the mean ε₂ of the transitions between bands has a local peak of 9.8 at 4.2 eV. For light polarised across c, the ε₂ of the transitions between bands is already over 1 at 0.3 eV, the lowest energy that is looked at, so no onset is given. A clear window, in which it stays under 1 just above the plasmon, is looked for only where the plasmon lies under 5 eV.", "At 633 nm, depending on the polarisation, it reflects 52% across c and 50% along c, a contrast of 2 points.", "The absorption of a small sphere of it in water has no strong, clear peak between 0.5 and 5 eV, but rises to 52 μm² per μm³ by 5 eV. The sphere's plasmon needs ε₁ near −3.5 and a small ε₂.", "From 4.53 eV to 5.62 eV, ε₁ is negative for one polarisation and positive for another, and that is the widest of several such stretches. But to count as hyperbolic it has to be larger in size than ε₂ in both, and no such range is 0.05 eV wide. Within that stretch it comes nearest at 5.25 eV, where ε is −1.8 + 8.4i across c and 1.7 + 8.1i along c."]}, "run_times": {"this_property": ["r²SCAN single point with independent-particle optics (8 atoms, 500 k-points, 144 bands, k·p interpolation between the k-points): 2.4 min on 4 vCPUs (AMD EPYC)."]}}